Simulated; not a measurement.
{"formula": "HgNiOsO6", "space_group": "P312", "property": "magnetic ground state among collinear orders", "method": {"name": "r²SCAN+U (U = 2.4 eV on Ni)", "program": "dft", "known_error": "On oxides and halides with a U in our tests, it told rightly whether a magnet has a net moment or is an antiferromagnet in 158 of 184, missed measured ordered moments by 0.3 μB on average, and gave an order to 10 of 11 that really have none. Its competing phases and elements may have used any of our builds. Put on one zero, their energies agreed within 0.13 meV per atom in nine of ten, but about one magnetic run in fifty ended in another state."}, "notes": ["The moments are spins alone, and a site's is that within a sphere whose radius is about 0.4 of its atom's shortest bond.", "The values with spin–orbit coupling rest on a further run, with no atom moved and the spins started along c. All the others leave it out.", "In our tests on oxides of divalent Mn or Ni, the gap in r²SCAN with a U was mostly too narrow, by up to 1.8 eV.", "With spin–orbit coupling a gap in r²SCAN+U is usually too narrow, so it needn't be nearer the real one than the gap without."], "caution": "Some of these results are doubtful; see the notes after them.", "structure": {"cell": {"a": 5.164, "c": 4.715}, "sites": [["Hg", "1a", 0, 0, 0], ["Ni", "1d", "1/3", "2/3", 0.5], ["Os", "1f", "2/3", "1/3", 0.5], ["O", "6l", 0.3854, 0.0217, 0.721]], "relaxed_in": "r²SCAN+U (U = 2.4 eV on Ni)", "starting_structure": "a calculated one from the Alexandria database"}, "values": {"magnetic_order": "antiferromagnetic", "kind_of_order_is_decided_in_this_method": true, "net_moment_μB_per_formula_unit": 0.0, "site_moments_μB": {"Ni": [1.59, -1.59], "O": [0.05, -0.05, 0.0]}, "with_spin_orbit": {"sizes_of_spin_moments_μB": {"Ni": 1.59}}, "without_it_on_the_same_k_points": {"sizes_of_spin_moments_μB": {"Ni": 1.59}}, "list_of_orders": [{"order": "the ground state's order (spins opposed in all of the Ni–Ni pairs at 4.71 Å and 2/3 at 5.16 Å)", "energy_meV_per_magnetic_atom": -9.1}, {"order": "spins opposed in half of the Ni–Ni pairs at 4.71 Å and 2/3 at 5.16 Å", "energy_meV_per_magnetic_atom": -8.8}, {"order": "spins opposed in none of the Ni–Ni pairs at 4.71 Å and 2/3 at 5.16 Å", "energy_meV_per_magnetic_atom": -8.3}, {"order": "spins opposed in all of the Ni–Ni pairs at 4.71 Å and none at 5.16 Å", "energy_meV_per_magnetic_atom": -5.6}, {"order": "parallel spins", "energy_meV_per_magnetic_atom": 0}]}, "ground_state": {"method": "r²SCAN+U", "program": "dft", "energy_above_hull_meV_per_atom": 113}, "notes_on_the_results": {"notes": ["By their coarse meshes of k-points, the list's energies can be several meV off.", "Spins are opposed in all of the Ni–Ni pairs at 4.71 Å and in 2/3 at 5.16 Å. The spins form alternating (101) layers, 3.2 Å apart.", "This is the lowest state found from ten collinear starts. The list's distances and energies, per Ni, are from rougher runs with fewer k-points, on the structure relaxed from parallel spins. With the full k-points, and relaxed only where that promised a gain, this state lies 9.1 meV per Ni below parallel spins. Relaxing this order promised next to no gain, so its structure is the one to which the parallel start relaxed. The list leaves out the state without moments, which lies at +1296.", "The electrons with a U may settle in several states, and this is the lowest that a search found in this cell."]}}